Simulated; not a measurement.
{"formula": "Sc4Ir2Pt", "space_group": "R-3m", "property": "optical response and colour of a metal", "method": {"name": "r²SCAN", "program": "dft", "known_error": "In our tests on 21 metals, its reflectance near 633 nm missed the measured one by 4 percentage points in the median, but by 19 to 28 in copper, TiN and AuAl₂, and in an earlier test by 38 in VN."}, "notes": ["The spectrum is that of independent particles, without local fields or spin–orbit coupling. The free electrons' damping isn't calculated, but taken as 0.1 eV. The transitions between bands are smeared by 0.1 eV, and their lifetimes, which would smooth peaks and dips, are left out.", "A reflectance is a flat surface's at normal incidence, and the colour is that of its mirror reflection in daylight. They and ε are means over polarisations. The film is free-standing and has that mean ε, and the sunlight is AM1.5G. The sphere is far smaller than the wavelength, and a value for a range is a mean over photon energy.", "The lowest plasmon is taken as the first energy at which ε₁ rises through zero with an ε₂ under 2, or under 5 if that zero is sharp. The strongest peak of energy loss can lie far higher. Over 8 eV ε₁ often grazes zero, so the plasmon can be many eV wide, and another zero could have counted. Its energy hasn't been tested against measurement."], "values": {"unscreened_plasma_energy_of_free_electrons_eV": 4.11, "polarisation_of_plasmon_and_onset": "none, as they are those of the mean ε", "lowest_plasmon_eV": 12.31, "interband_onset_eV": null, "reflectance_percent": {"450 nm": 41, "550 nm": 59, "633 nm": 59, "650 nm": 58}, "permittivity_at_633_nm": {"ε1": -0.19, "ε2": 28}, "interband_ε2": {"0.5 eV": 17, "0.75 eV": 17, "1 eV": 23, "1.25 eV": 24, "1.5 eV": 25, "2 eV": 27, "3 eV": 9.4, "5 eV": 13}, "plasmonic_quality_−ε1/ε2_at_633_nm": 0.01, "colour_CIELAB": {"L*": 81, "a*": -4, "b*": 16, "C*": 16}, "sunlight_absorbed_by_an_opaque_piece_percent": 46, "daylight_through_a_10_nm_film_percent": 23, "width_of_hyperbolic_range_eV": 0.0, "absorption_of_a_small_sphere_in_water_um2_per_um3": {"400 to 700 nm": 18, "700 to 1350 nm": 4.7}, "mean_interband_ε2_from_800_to_2500_nm": 21}, "structure": {"cell": {"a": 4.537, "c": 22.143}, "sites": [["Sc", "6c", 0, 0, 0.1281], ["Sc", "6c", 0, 0, 0.3795], ["Ir", "6c", 0, 0, 0.2513], ["Pt", "3a", 0, 0, 0]], "relaxed_in": "r²SCAN", "starting_structure": "a calculated one from the Alexandria database"}, "ground_state": {"method": "r²SCAN", "program": "dft", "energy_above_hull_meV_per_atom": 8, "magnetic_order": "none"}, "notes_on_the_results": {"notes": ["The mean ε₁ first rises through zero at 0.73 eV, but with an ε₂ of 20 that is too damped to count as a plasmon. The lowest zero that is sharp, or has little loss, is the plasmon at 12.31 eV.", "Up to 8 eV, the mean ε₂ of the transitions between bands has local peaks of 29 at 1.9 eV and 17 at 4.3 eV. It is already over 1 at 0.3 eV, the lowest energy that is looked at, so no onset is given. A clear window, in which it stays under 1 just above the plasmon, is looked for only where the plasmon lies under 5 eV.", "At 633 nm, by axis, ε is −0.78 + 30i across c and 0.98 + 25i along c. Depending on the polarisation, it reflects 61% across c and 57% along c, a contrast of 4 points.", "Between 0.5 and 5 eV, a small sphere of it in water absorbs with its most prominent peak at 2.71 eV, where its cross-section for each volume is 27 μm² per μm³ and ε is −0.79 + 9.9i for the polarisation that absorbs most. By 5 eV that cross-section has risen further, to 42. The sphere's plasmon needs ε₁ near −3.5 and a small ε₂.", "From 0.71 eV to 0.80 eV, ε₁ is negative for one polarisation and positive for another, and that is the widest of several such stretches. But to count as hyperbolic it has to be larger in size than ε₂ in both, and no such range is 0.05 eV wide. Within that stretch it comes nearest at 0.75 eV, where ε is 4.6 + 22i across c and −4.2 + 20i along c."]}, "run_times": {"this_property": ["r²SCAN single point with independent-particle optics (7 atoms, 500 k-points, 123 bands, k·p interpolation between the k-points): 73 s on 4 vCPUs (AMD EPYC)."]}}